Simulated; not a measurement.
{"formula": "C8H14O4", "space_group": "P2_1/c", "property": "orbital make-up of the electronic states", "method": {"name": "r²SCAN+rVV10, with Löwdin's projections of the states", "program": "our DFT code", "known_error": "In our tests on 61 crystals, our DFT code and VASP agreed within 0.05 eV on a centre and 1 point on a share nine times in ten, but another choice of orbitals often changes a share by 10 to 60% of itself, and typically moves a centre by 0.1 eV, or by 0.3 for an early metal's d and 0.7 for a metal's p."}, "notes": ["Our DFT code projects the states on free atoms' orbitals, made orthogonal by Löwdin's method, and our own script averages over energy, so counts and shares are approximate.", "A shell's centre is the mean energy of the middle 80% of its filled states, over all its element's atoms, and its marks are the means around their 10% and 90% points. Its count includes its share of the bonds, so a formally empty shell has one too.", "What a shell has below the lowest energy that is counted, as in the 2s bands of N, O and F, is left out, so its count can be short.", "Energies are from the valence-band top, and states are counted down to −12 eV. A shell may have gaps between its marks, so its centre is a mean and needn't be a level. Weight in a distant band can pull a mark far out, and the centre too.", "The shares of the highest filled and the lowest empty state are means over any states that are degenerate with them. Those within 0.3 eV can differ, since a flatter band nearby can outweigh that state.", "The rest of the states lies in shells that aren't named, such as most elements' outer s, or in no orbital, as between the atoms.", "The remaining notes are on the crystal's structure and ground state.", "In a crystal of molecules, the gap in r²SCAN+rVV10 was typically 35 to 45% narrower than by G₀W₀ in our tests."], "structure": {"cell": {"a": 8.53, "b": 5.03, "c": 9.587, "beta": 93.22}, "sites": [["C", "4e", 0.0712, 0.0832, 0.0229], ["C", "4e", 0.1417, 0.0073, 0.1668], ["C", "4e", 0.2804, 0.183, 0.2103], ["C", "4e", 0.3713, 0.0968, 0.3404], ["H", "4e", 0.0386, 0.2058, 0.5219], ["H", "4e", 0.0528, 0.0196, 0.2447], ["H", "4e", 0.1614, 0.0586, 0.947], ["H", "4e", 0.1804, 0.7001, 0.6653], ["H", "4e", 0.2448, 0.1101, 0.7256], ["H", "4e", 0.3648, 0.1896, 0.1285], ["H", "4e", 0.4446, 0.6837, 0.0411], ["O", "4e", 0.3365, 0.5972, 0.9105], ["O", "4e", 0.4927, 0.2493, 0.8729]], "relaxed_in": "r²SCAN+rVV10", "starting_structure": "a measured one from the Crystallography Open Database"}, "values": {"filled_shells": {"C 2p": {"electrons_per_atom": 2.8, "centre_eV": -3.62, "lower_mark_eV": -7.5, "upper_mark_eV": -1.1}, "H 1s": {"electrons_per_atom": 0.7, "centre_eV": -3.93, "lower_mark_eV": -8.8, "upper_mark_eV": -1.0}, "O 2p": {"electrons_per_atom": 4.7, "centre_eV": -3.19, "lower_mark_eV": -7.7, "upper_mark_eV": -0.3}}, "shares_within_0.3_eV_of_the_valence_band_top_percent": {"O 2p": 77, "C 2p": 19, "H 1s": 2, "the rest": 3}, "shares_within_0.3_eV_of_the_conduction_band_bottom_percent": {"C 2p": 51, "O 2p": 30, "H 1s": 11, "the rest": 8}, "shares_of_the_highest_filled_state_percent": {"O 2p": 71, "C 2p": 24, "H 1s": 2, "the rest": 3}, "shares_of_the_lowest_empty_state_percent": {"C 2p": 49, "O 2p": 29, "H 1s": 14, "the rest": 9}}, "ground_state": {"method": "r²SCAN+rVV10", "program": "our DFT code", "energy_above_hull_meV_per_atom": 88, "magnetic_order": "none"}, "notes_on_the_results": {"notes": ["The remaining notes are on the crystal's structure and ground state.", "Its volume ends 6% smaller than in the measured structure from which it began. The calculation leaves out thermal and zero-point expansion."]}, "run_times": {"this_property": ["Our DFT code, r²SCAN+rVV10 single point with density of states (52 atoms, 45 k-points, 462-point k-mesh for the density of states): 72 s on 16 vCPUs (Intel Xeon)."]}}